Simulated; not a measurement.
{"formula": "Co2MnSn", "space_group": "Fm-3m", "property": "magnetocrystalline anisotropy and orbital moments", "method": {"name": "r²SCAN with spin–orbit coupling, by second variation with a local stand-in for r²SCAN's exchange–correlation kernel in the spins' response", "program": "dft", "known_error": "We haven't tested its orbital moments against measurements."}, "notes": ["Orbital moments are means over a site's atoms, within atomic spheres, in second variation, and positive where parallel to the atom's spin.", "The finest k-mesh has 729 points, with 42 empty bands and a smearing of 0.1 eV.", "The remaining notes are on the crystal's structure and ground state.", "A non-collinear magnetic order, of which none was calculated, may be lower.", "r²SCAN can give a metal moments that are too large, or that the real one lacks, and can choose the wrong order."], "structure": {"cell": {"a": 5.951}, "sites": [["Co", "8c", 0.25, 0.25, 0.25], ["Mn", "4a", 0, 0, 0], ["Sn", "4b", 0.5, 0.5, 0.5]], "relaxed_in": "r²SCAN", "starting_structure": "a measured one from the Crystallography Open Database"}, "values": {"anisotropy_constant_MJ_per_m3": null, "spin_magnetisation_T": 1.15, "orbital_moments_μB": {"spins along a": {"Co": 0.028, "Mn": 0.014}}}, "measured": ["Measured on Co2MnSn (Fm-3m): saturation magnetisation 0.993 T (298 K, effective magnetisation, includes small anisotropy contribution; 100 nm film, ferromagnetic resonance)."], "ground_state": {"method": "r²SCAN", "program": "dft", "energy_above_hull_meV_per_atom": 0, "magnetic_order": "ferromagnetic"}, "notes_on_the_results": {"notes": ["Spin–orbit coupling is added to the collinear state by second variation. In r²SCAN the spin moments within atomic spheres are Co 1.06, Mn 3.40, Sn −0.06 μB.", "The crystal and its order are cubic, so to second order in the coupling no direction is favoured. The fourth-order constant that is left isn't calculated. In a metal it is usually some hundredths of a MJ/m³, but can be much more where an atom has a large orbital moment."]}, "run_times": {"this_property": ["r²SCAN single point with force-theorem magnetic anisotropy (4 atoms, 9×9×9 k-mesh, spin-polarised): 9 s on 4 vCPUs (AMD EPYC)."]}}